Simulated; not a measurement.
{"formula": "Hf2In3", "space_group": "P4/m", "property": "relaxed structure and formation energy", "method": {"name": "r²SCAN", "program": "dft", "known_error": "On alloys and other crystals with few anions or none in our tests, it missed measured formation enthalpies by 0.05 eV per atom and volumes by 1.5% on average. Its competing phases and elements may have used any of our builds. Put on one zero, their energies agreed within 0.13 meV per atom in nine of ten, but about one magnetic run in fifty ended in another state."}, "notes": ["A learned potential took the relaxation's first steps, and DFT finished it. No distortion of lower symmetry was looked for, except any that an order of spins or orbitals brings, so the crystal may be unstable against one.", "The values with spin–orbit coupling rest on a further run, with no atom moved. All the others leave it out.", "The hull is built from a list of measured and predicted phases of these elements, in the same method. Most of those were relaxed by a learned potential and then loosely by DFT, which in a few left the potential's cell as it was.", "In our tests the cohesive energies of 22 transition metals missed by 0.4 eV per atom on average, and a compound carries its elements' errors in proportion.", "The states at the Fermi level are averaged over about 0.1 eV.", "A label such as In1 counts that element's sites, in the structure's order.", "The formation energy is relative to hcp Hf and tetragonal In."], "values": {"formation_energy_eV_per_atom": -0.251, "energy_above_hull_meV_per_atom": 3, "cohesive_energy_eV_per_atom": 4.24, "band_gap_eV": 0.0, "states_at_fermi_level_per_eV_per_atom": 0.47, "unenhanced_sommerfeld_coefficient_mJ_per_K2_per_mol_of_atoms": 1.12, "density_g_per_cm3": 10.77, "volume_Å3_per_atom": 21.63, "magnetic_order": "none", "formation_energy_with_spin_orbit_eV_per_atom": -0.254, "band_gap_with_spin_orbit_eV": 0.0, "states_at_fermi_level_with_spin_orbit_per_eV_per_atom": 0.49, "dimensions_of_bonding": 3, "is_polar": false, "nearest_neighbours_Å": {"In–In": 2.96, "Hf–In": 2.97}, "neighbours": {"Hf": "9 In at 2.97 to 3.18 Å and 3 Hf (2 at 3.19 and 1 at 3.22 Å) [cuboctahedron]", "In1": "4 Hf at 2.97 Å and 8 In at 3.21 Å [cuboctahedron]", "In2": "4 In at 3.03 Å and 8 Hf at 3.18 Å [cuboctahedron]", "In3": "6 In at 2.96 to 3.26 Å and 6 Hf (2 at 3.05, 2 at 3.11 and 2 at 3.16 Å) [cuboctahedron]"}, "lowest_mixture_of_other_formulas": [{"formula": "HfIn", "space_group": "P4/mmm", "share_of_atoms": 0.533, "formation_energy_eV_per_atom": -0.257, "structure_is_by_analogy": true}, {"formula": "Hf2In5", "space_group": "P4/mbm", "share_of_atoms": 0.467, "formation_energy_eV_per_atom": -0.251, "structure_is_from": "the Materials Project"}], "energy_above_that_mixture_meV_per_atom": 3}, "structure": {"cell": {"a": 6.947, "c": 4.483}, "sites": [["Hf", "4j", 0.198, 0.3794, 0], ["In", "1a", 0, 0, 0], ["In", "1d", 0.5, 0.5, 0.5], ["In", "4k", 0.1046, 0.6856, 0.5]], "relaxed_in": "r²SCAN", "before_relaxation": {"source": "a calculated one, made by putting other elements into a structure from the Materials Project or the Crystallography Open Database and relaxing it with the learned potential PET-OMat", "space_group": "P4/m", "cell": {"a": 7.018, "c": 4.471}, "sites": [["Hf", "4j", 0.1986, 0.3819, 0], ["In", "1a", 0, 0, 0], ["In", "1d", 0.5, 0.5, 0.5], ["In", "4k", 0.1047, 0.6865, 0.5]]}}, "notes_on_the_results": {"notes": ["Learned potentials relaxed some other structures of this formula and put them higher, and DFT didn't calculate them. The nearest is in space group Fdd2, and is estimated to lie about 60 meV per atom higher.", "The relaxed crystal is itself among the listed phases, one from Alexandria.", "No lower state came from starting with parallel spins."]}, "run_times": {"relaxation_and_ground_state": ["The learned potential PET-MAD, first guess at the structure, which DFT may not use (10 atoms): 17 s on 4 vCPUs (AMD EPYC).", "r²SCAN single point, 5 runs (10 atoms): from 11 s (144 k-points, light settings) to 26 s (400 k-points) on 4 vCPUs (AMD EPYC), summing to 92 s.", "r²SCAN relaxation (10 atoms, 180 k-points, 5 steps): 11 s on 16 vCPUs (AMD EPYC).", "r²SCAN single point with band energies (10 atoms, 192 k-points, bands at 163 k-points): 15 s on 16 vCPUs (AMD EPYC).", "r²SCAN single point with density of states (10 atoms, 108 k-points, 864-point k-mesh for the density of states): 13 s on 16 vCPUs (AMD EPYC).", "r²SCAN+SOC single point with density of states (10 atoms, 108 k-points, 864-point k-mesh for the density of states): 31 s on 16 vCPUs (AMD EPYC).", "Together these used 26 vCPU-minutes."]}}